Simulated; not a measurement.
{"formula": "RbPt(PO4)2", "space_group": "P-3", "property": "relaxed structure and formation energy", "method": {"name": "r²SCAN", "program": "our DFT code", "known_error": "On oxides and halides in our tests, it missed measured formation enthalpies by 0.07 eV per atom and volumes by 1% on average. Its competing phases and elements may have used any of our builds. Put on one zero, their energies agreed within 0.13 meV per atom in nine of ten, but about one magnetic run in fifty ended in another state."}, "notes": ["A learned potential took the relaxation's first steps, and DFT finished it. No distortion of lower symmetry was looked for, except any that an order of spins or orbitals brings, so the crystal may be unstable against one.", "The values with spin–orbit coupling rest on a further run, with no atom moved and the spins started along c. All the others leave it out. In our tests on six compounds, our DFT code and VASP differed by 0.01 eV per atom on average in the coupling's effect on the formation energy.", "The hull is built from a list of measured and predicted phases of these elements, in the same method. Most of those were relaxed by a learned potential and then loosely by DFT, which in a few left the potential's cell as it was.", "In our tests the cohesive energies of 22 transition metals missed by 0.4 eV per atom on average, and a compound carries its elements' errors in proportion.", "A label such as O1 counts that element's sites, in the structure's order.", "The formation energy is relative to bcc Rb, fcc Pt, black P (measured enthalpies usually start from red P or else from white P, which lies higher) and O₂ molecules.", "Our list of phases has no other structure of this formula, so none was compared.", "Without a U, r²SCAN can turn an insulating oxide or halide with moments into a metal.", "r²SCAN can give a metal moments that are too large, or that the real one lacks, and can choose the wrong order."], "caution": "Some of these results are doubtful; see the notes after them.", "structure": {"cell": {"a": 4.762, "c": 8.756}, "sites": [["Rb", "1a", 0, 0, 0], ["Pt", "1b", 0, 0, 0.5], ["P", "2d", "1/3", "2/3", 0.3059], ["O", "2d", "1/3", "2/3", 0.1356], ["O", "6g", 0.0366, 0.3488, 0.3668]], "relaxed_in": "r²SCAN", "before_relaxation": {"source": "a calculated one from the Alexandria database", "space_group": "P-3", "cell": {"a": 4.851, "c": 8.909}, "sites": [["Rb", "1a", 0, 0, 0], ["Pt", "1b", 0, 0, 0.5], ["P", "2d", "1/3", "2/3", 0.3084], ["O", "2d", "1/3", "2/3", 0.1392], ["O", "6g", 0.0403, 0.3499, 0.3673]]}}, "values": {"formation_energy_eV_per_atom": -1.791, "energy_above_hull_meV_per_atom": 45, "cohesive_energy_eV_per_atom": 4.79, "band_gap_eV": 0.0, "states_at_fermi_level_per_eV_per_atom": null, "unenhanced_sommerfeld_coefficient_mJ_per_K2_per_mol_of_atoms": null, "density_g_per_cm3": 4.54, "volume_Å3_per_atom": 14.33, "magnetic_order": "ferromagnetic", "kind_of_order_is_decided_in_this_method": false, "net_moment_μB_per_formula_unit": 1.0, "formation_energy_with_spin_orbit_eV_per_atom": -1.805, "band_gap_with_spin_orbit_eV": 0.0, "states_at_fermi_level_with_spin_orbit_per_eV_per_atom": null, "dimensions_of_bonding": 3, "is_polar": false, "nearest_neighbours_Å": {"P–O": 1.49, "Pt–O": 1.97, "Rb–O": 2.99}, "neighbours": {"Rb": "12 O (6 at 2.99 and 6 at 3.58 Å)", "Pt": "6 O at 1.97 Å [PtO₆ octahedron]", "P": "4 O (1 at 1.49 and 3 at 1.56 Å)", "O1": "1 P at 1.49 Å and 3 Rb at 2.99 Å", "O2": "1 P at 1.56 Å, 1 Pt at 1.97 Å (P–O–Pt 133°) and 1 Rb at 3.58 Å"}, "shortest_distances_of_other_pairs_Å": {"Rb–P": 3.84}, "lowest_mixture_of_other_formulas": [{"formula": "PtP2O7", "space_group": "P2_1/c", "share_of_atoms": 0.417, "formation_energy_eV_per_atom": -1.771, "structure_is_from": "the Materials Project"}, {"formula": "RbPO3", "space_group": "P2_1/c", "share_of_atoms": 0.417, "formation_energy_eV_per_atom": -2.446, "structure_is_from": "the Materials Project"}, {"formula": "PtO2", "space_group": "Pnnm", "share_of_atoms": 0.125, "formation_energy_eV_per_atom": -0.625, "structure_is_from": "the Materials Project"}, {"formula": "O2", "space_group": "C2/m", "share_of_atoms": 0.042, "formation_energy_eV_per_atom": -0.028, "structure_is_from": "the Materials Project"}], "energy_above_that_mixture_meV_per_atom": 45}, "notes_on_the_results": {"notes": ["Through its 6 O, Pt shares corners with 6 P. Through its 4 O, P shares corners with 3 Pt. That count leaves out Rb.", "The magnetic order is undecided, since the lowest states are too close to rank with confidence.", "Its Fermi level lies about 0.3 eV below a gap of about 2.5 eV, with 1 hole between them for every 12 atoms.", "Spin–orbit coupling takes its largest spin moment from 0.24 to 0.15 μB.", "No value is given for the states at the Fermi level or the Sommerfeld coefficient, since the states vary too steeply with energy there for an average to describe them."]}, "run_times": {"relaxation_and_ground_state": ["The learned potential PET-MAD, first guess at the structure, which DFT may not use (12 atoms): 14 s on 4 vCPUs (AMD EPYC).", "Our DFT code, r²SCAN single point, 5 runs (12 atoms): from 10 s (75 k-points, spin-polarised, light settings) to 18 s (144 k-points, spin-polarised, light settings) on 4 vCPUs (Intel Xeon), summing to 68 s.", "Our DFT code, r²SCAN single point, 6 runs (spin-polarised): from 9 s (12 atoms, 75 k-points, light settings) to 20 s (24 atoms, 72 k-points, light settings) on 16 vCPUs (Intel Xeon), summing to 78 s.", "Our DFT code, r²SCAN relaxation, 3 runs (12 atoms, spin-polarised): from 17 s (243 k-points, 6 steps) to 71 s (256 k-points, 9 steps) on 16 vCPUs (Intel Xeon), summing to 2.5 min.", "Our DFT code, r²SCAN single point with band energies, 2 runs (12 atoms, 594 k-points, spin-polarised): 49 s (bands at 74 k-points) and 73 s (bands at 676 k-points) on 16 vCPUs (Intel Xeon).", "Our DFT code, r²SCAN single point with density of states (12 atoms, 108 k-points, 864-point k-mesh for the density of states, spin-polarised): 24 s on 16 vCPUs (Intel Xeon).", "Our DFT code, r²SCAN+SOC single point with density of states (12 atoms, 108 k-points, 864-point k-mesh for the density of states): 66 s on 16 vCPUs (Intel Xeon).", "Together these used 2.1 vCPU-hours."]}}